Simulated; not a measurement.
{"formula": "Ni2HfAl", "space_group": "Fm-3m", "property": "relaxed structure and ground state", "method": {"name": "OFR2", "program": "VASP 6.6.1", "in_general": "The crystal is relaxed with density functional theory in VASP, a plane-wave PAW code, using OFR2, a meta-GGA functional that takes the density's Laplacian in place of the orbitals' kinetic energy, with spin. DFT starts from a learned potential's guess (PET-MAD or PET-OMat) where that lies near the starting structure, and from the starting structure too where the guess goes far. A few collinear magnetic orders are tried wherever a moment survives, and the relaxation keeps the starting symmetry unless such an order lowers it. All this is at 0 K, for perfectly ordered crystals, without zero-point energy, spin–orbit coupling, a Hubbard U or long-range dispersion forces. VASP gives the energies, forces and stresses, and our own optimiser moves the atoms and the cell, with the stress corrected for the finite cutoff. In our tests 14 of 17 magnets with up to four atoms gave a result, for 4 to 38 core-hours each, and most larger ones hadn't after three hours on 16 CPUs. Its stress missed its energy's slope by enough to move the volumes of elemental H, Mn and Fe by 4 to 5%, and its forces on Zr were noisy by up to 0.08 eV/Å. Two elements that it doesn't take here converged in it to energies that seem too low by over 0.1 eV per atom, and a compound could do the same.", "caveats": ["In our tests this functional took one or more elements, which it isn't run on, to energies that seem too low by over 0.1 eV per atom. A compound could do the same."]}, "structure": {"cell": {"a": 6.021}, "sites": [["Ni", "8c", 0.25, 0.25, 0.25], ["Hf", "4a", 0, 0, 0], ["Al", "4b", 0.5, 0.5, 0.5]], "relaxed_in": "OFR2", "starting_structure": "a calculated one from the Materials Project", "before_relaxation": {"space_group": "Fm-3m", "cell": {"a": 6.03}, "sites": [["Ni", "8c", 0.25, 0.25, 0.25], ["Hf", "4a", 0, 0, 0], ["Al", "4b", 0.5, 0.5, 0.5]]}}, "values": {"volume_Å3_per_atom": 13.64, "density_g_per_cm3": 9.82, "formation_energy_eV_per_atom": -0.63, "band_gap_eV": 0.0, "magnetic_order": "none"}, "notes_on_the_results": {"notes": ["Relaxed Ni₂HfAl: space group Fm-3m, 4 atoms in the primitive cell, 13.64 Å³ per atom, 9.82 g/cm³", "Neighbours: Ni has 4 Hf at 2.61 Å, 4 Al at 2.61 Å and 6 Ni at 3.01 Å. Hf has 8 Ni at 2.61 Å and 6 Al at 3.01 Å. Al has 8 Ni at 2.61 Å and 6 Hf at 3.01 Å.", "Formation energy: −0.630 eV per atom, from ferromagnetic fcc Ni (space group Fm-3m), hcp Hf (space group P6_3/mmc) and fcc Al (space group Fm-3m).", "Magnetism: no moments. No lower state came from starting with parallel or opposed spins.", "Band gap (OFR2): none, so it is a metal. The density of states at the Fermi level, averaged over about 0.1 eV, is 0.68 per eV per atom."]}, "run_times": {"this_calculation": ["VASP, OFR2 single point, 11 runs (light settings): from 45 s (4 atoms, 432 k-points) to 5.4 min (8 atoms, 216 k-points, spin-polarised) on 4 vCPUs (AMD EPYC), summing to 28 min.", "The learned potential PET-OMat, finite-difference Hessian to precondition DFT's relaxation, 2 runs (4 atoms): 9 to 10 s each on 4 vCPUs (AMD EPYC).", "VASP, OFR2 relaxation (4 atoms, 7×7×7 k-mesh, 3 steps): 2.6 min on 4 vCPUs (AMD EPYC).", "VASP, OFR2 relaxation (4 atoms, 2,000 k-points, 4 steps): 3.4 min on 16 vCPUs (AMD EPYC).", "VASP, OFR2 single point with band energies (4 atoms, 9×9×9 k-mesh, bands at 83 k-points): 2.8 min on 4 vCPUs (AMD EPYC).", "Together these used 3.1 vCPU-hours."]}}